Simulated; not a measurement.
{"step": "Cu(hfac)2* → Cu(hfac)* + hfac*", "covered_by": "hfac*, 1 in the cell, or 0.5 a nm²", "abbreviations": {"hfac": "hexafluoroacetylacetonate, C5HO2F6"}, "face": "θ-CuAl₂(001)", "about": "Part of a network of reactions for the thermal atomic layer deposition of CuAl2 on itself. The slab was cut from the crystal at rev-vdW-DF2's lattice (a = 6.044, c = 4.870 Å), and is 7.1 Å thick, with its lowest 55% of atoms held and Al outermost. In rev-vdW-DF2 it had the lowest surface energy of 29 endings of 9 low-index faces that aren't polar, each in its smallest cell, at chemical potentials midway between those of the film's equilibria with its two neighbouring solids. In rev-vdW-DF2's tests of this slab with Cl, CO and an adatom, a finer k-mesh than the energies' moved an energy of adsorption by up to 0.07 eV (5.8%), a wider cell (where the site was the same) by 0.02 eV (1.8%), and more held layers by 0.10 eV (8.0%), where the percentages are of those energies' mean size. The film is taken to be this form of the crystal, though it may grow in another, or be amorphous.", "method": "Plane-wave PAW DFT in our DFT code. rev-vdW-DF2 made the structures and vibrations, from starts that learned potentials proposed, and r²SCAN+rVV10, optB88-vdW and RPBE are single points on those structures. optB88-vdW is close kin to rev-vdW-DF2, so their agreement shows little. RPBE has no dispersion, so it binds large fragments too weakly, to the slab and to each other. A star marks what is adsorbed. Energies are electronic, with no zero-point energy unless they say so. PET-MAD ran with D3 dispersion. The slab is Al80Cu30, with its lowest 60 atoms held, in a cell of 1.83 nm² by 25 Å, with a dipole correction. Its k-mesh is 2×2 shifted for structures and 3×3 for energies, which are extrapolated from a Gaussian smearing of 0.2 eV. Each energy had a search for lower electronic states. rev-vdW-DF2's also tested for a magnet, and the other methods have spin only where it found one. In a bond or a structure the slab's atoms are marked (s) and the layer's (l), and z is from the slab's highest atom under the layer alone. Atoms count as bonded within 1.22 times the sum of their covalent radii plus 0.1 Å, and hollows of different stacking aren't told apart. Wavenumbers are with the slab held still, so by the reduced mass the stretch of a bond to one of its atoms is too low, by up to about half where that atom is much the lighter. The layer is held still too, so the stretch of a heavy atom's bond to one of its light atoms can be several times too low. The layer's copies are spectators, and whatever the equation names is added to them. Every structure has that same count, which stay whole on the slab but are arranged anew, and its energy is taken against the layer alone, as its own search arranged it, which needn't be the lowest way. What is added can squeeze the spectators into the rest of a small cell, which can cost more than on a wide face at this coverage. Only a metal atom that is added, bare or in a complex, may bond to spectators, and not if one of its ligands is their like. Any other bond to one counts as another species, and so as another step. Whether such a layer would form, or last at a process's temperature, isn't tested here. Each reactant and product is at its lowest found, in a cell of its own with the whole layer. But Cu(hfac)2* was sought by landing the free molecule, so a lower form may lie behind a barrier. A path may pass through such a form, and the values still count from the given one.", "the_layer_alone_in_rev-vdW-DF2": {"copies_by_their_bonds": {"C to 1 Al (×2); C to 2 Al; O to 2 Al (×2)": 1}, "it_rebuilds_the_face": "It moves atoms of the slab by up to about 0.9 Å."}, "search": "The learned potential PET-MAD began 32 scans, tried tops in 64 further arrangements of the spectators, and refined the lowest. DFT tried 4 of its lowest paths, and a lower one may exist. Moves between sites, of the spectators too, are taken to be faster than the step.", "known_errors": ["Against 15 barriers of small molecules on Ru, Rh, Ir and NiAl, derived from measurements (three are those of functionals that match molecular beams, one of them RPBE), the mean absolute error was 0.41 eV (46% of the mean size) in rev-vdW-DF2, 0.50 (55%) in r²SCAN+rVV10, 0.35 (39%) in optB88-vdW and 0.16 (18%) in RPBE. On average rev-vdW-DF2 put the 7 from the gas 0.56 eV (77%) too low, the 5 splittings on the surface 0.29 eV (31%) too low and the 3 recombinations 0.28 eV (22%) too high. In rev-vdW-DF2, 29 differences between them of over 0.2 eV (0.87 on average) were 58% off, and 86% had the right sign. So rev-vdW-DF2 missed our pass mark (0.2 eV and 25%, with differences under 50% off and 85% right in sign). RPBE met it. Trends between faces are barely tested. No measured case had a halogen, a precursor or a large ligand, or was on Mo or a silicide.", "In all 26 whole reactions that were checked against tabulated enthalpies (of metal halides, carbonyls and RuO₄), all four methods put the way from the gaseous precursor to the film too far uphill, by a mean 1.6 to 1.9 eV a molecule (47% to 57% of the mean size). Their spread doesn't show this error, and how it's shared among the steps is unknown.", "That check is of clean faces. Among spectators only two values were checked, water's binding among O on Ru and CO's barrier to burning among O on Rh (with 0.44 of a layer, against the measured 0.5), and the mean absolute error was 0.18 eV (20% of the mean size) in rev-vdW-DF2, 0.33 (37%) in r²SCAN+rVV10, 0.18 (21%) in optB88-vdW and 0.27 (30%) in RPBE. These are too few for a pass.", "A lower arrangement may exist. A fragment that is no step's reactant has seldom had such a start.", "Of 161 random states and tops on covered faces, a search twice as long from another seed found one lower by over 0.1 eV for 29 (18%), by 1.12 eV at most, and only a higher one for 25. It found one for 1 of the 2 that had none.", "In 14 random cases with no spin in the narrower cells, VASP's r²SCAN+rVV10 gave the saddles' heights over their two ends within 0.008 eV of this program's on average (1.0% of their mean size), and 0.04 eV at worst."], "outcome": "In DFT a rough band between a minimum of the reactants and one of the products showed no saddle above both, so the top is the highest minimum on it.", "top_above_the_reactants_eV": {"covered": {"rev-vdW-DF2": -0.02, "r²SCAN+rVV10": 0.03, "optB88-vdW": -0.03, "RPBE": -0.17, "range": "0.20 eV, of values near zero (0.06 eV without RPBE)"}, "clean": {"r²SCAN+rVV10": 0.54, "optB88-vdW": 0.29, "RPBE": 0.29}}, "top_above_the_free_molecule_eV": {"covered": {"rev-vdW-DF2": -5.84, "r²SCAN+rVV10": -6.36, "optB88-vdW": -6.31, "RPBE": -2.76, "range": "3.60 eV, 68% of their mean size (0.52 eV without RPBE)", "signs": "agree"}, "clean": {"r²SCAN+rVV10": -5.96, "optB88-vdW": -6.31, "RPBE": -2.99}}, "rise_of_the_top_from_the_clean_face_eV": {"r²SCAN+rVV10": -0.4, "optB88-vdW": -0.01, "RPBE": 0.23, "signs": "differ, but only by RPBE's"}, "entrance": "PET-MAD pressed the molecule through the layer onto the slab and lifted it off in several ways, and DFT relaxed only the highest point of the lowest one or two, with the height of its centre held and springs that keep its bonds from stretching far, which can raise it. A point whose layer then moved by over 0.8 Å is passed over, so the easiest way in may be lower. It lay 4.1 Å from the slab, and at -0.28 eV against the free molecule in rev-vdW-DF2. So no clear barrier over the gas was seen, but the potential may hide one further in.", "rates": {"about": "By transition-state theory, at kT/h over the highest in free energy of the top and the two sides, with no tunnelling, diffusion or count of equivalent paths. Where two fragments meet, a constant is per site, and is to be multiplied by both coverages. The adsorbate's atoms vibrate harmonically on a rigid slab, with imaginary modes and those under 50 cm⁻¹ raised to that, which understates the entropy of what is loosely bound. They leave out the layer's own vibrations and the entropy of its arrangements. The products apart have no energy here, so no rise to them is counted.", "°C": [200, 300, 400], "forward": {"rev-vdW-DF2_zero_point_change_to_the_top_eV": 0.0, "rev-vdW-DF2_prefactor_over_the_top_at_300_°C_per_s": "1.2e+13", "log10_rate_constant_per_s": {"rev-vdW-DF2": [13.0, 13.1, 13.1], "r²SCAN+rVV10": [12.7, 12.9, 13.0], "optB88-vdW": [13.0, 13.1, 13.1], "RPBE": [13.0, 13.1, 13.1], "range": [0.3, 0.2, 0.1], "range_without_RPBE": [0.3, 0.2, 0.1]}}, "from_the_gas": {"about": "Of an ideal gas that is trapped at every collision, and then either leaves or takes this step, on 15 sites a nm². It assumes a free way to where the path begins, which may be a ready hole in the layer, so the real chance may be orders of magnitude lower.", "collisions_per_site_and_s_at_10_Pa": [3700.0, 3400.0, 3100.0], "log10_chance_per_collision_if_the_way_in_is_free": {"rev-vdW-DF2": [0.0, 0.0, 0.0], "r²SCAN+rVV10": [0.0, 0.0, 0.0], "optB88-vdW": [0.0, 0.0, 0.0], "RPBE": [0.0, 0.0, 0.0], "range": [0.0, 0.0, 0.0], "range_without_RPBE": [0.0, 0.0, 0.0]}}}, "in_rev-vdW-DF2": {"apart": {"Cu(hfac)2*": "Cu to 4 Al and 1 Cu; O to 1 Al (×3); C to 1 Al (×2); F to 1 Al; O to 2 Al"}, "along_the_path": {"before": {"eV_against_the_top_on_the_structures_mesh": 0.0, "parting_Cu1–O16_Å": 2.36, "bonded": "Cu to 4 Al and 1 Cu; O to 1 Al (×3); C to 1 Al (×2); F to 1 Al; O to 2 Al"}, "top": {"eV_against_the_top_on_the_structures_mesh": 0.0, "parting_Cu1–O16_Å": 2.36, "bonded": "Cu to 4 Al and 1 Cu; O to 1 Al (×3); C to 1 Al (×2); F to 1 Al; O to 2 Al"}, "after": {"eV_against_the_top_on_the_structures_mesh": -0.13, "parting_Cu1–O16_Å": 3.3, "bonded": "Cu to 4 Al and 1 Cu; O to 1 Al (×2); C to 1 Al (×2); F to 1 Al; O to 2 Al (×2)"}}, "at_the_top": {"bonds_to_the_slab_Å": {"Cu1–Cu(s)": [2.39], "Cu1–Al(s)": [2.56, 2.61, 2.66, 2.79], "O2–Al(s)": [1.84], "C6–Al(s)": [2.11], "O7–Al(s)": [1.78], "F10–Al(s)": [2.33], "O16–Al(s)": [1.84], "C20–Al(s)": [2.12], "O21–Al(s)": [1.87, 1.91]}, "own_bonds_Å": {"Cu1–O2": 2.09, "O2–C3": 1.36, "C3–C4": 1.34, "C4–C6": 1.49, "C6–O7": 1.44, "C6–C8": 1.52, "C8–F9": 1.35, "C8–F10": 1.4, "C8–F11": 1.35, "C3–C12": 1.51, "C12–F13": 1.35, "C12–F14": 1.38, "C12–F15": 1.35, "O16–C17": 1.36, "C17–C18": 1.34, "C18–C20": 1.48, "C20–O21": 1.49, "C20–C22": 1.52, "C22–F23": 1.38, "C22–F24": 1.35, "C22–F25": 1.35, "C17–C26": 1.5, "C26–F27": 1.38, "C26–F28": 1.35, "C26–F29": 1.35}, "bader_charge_e": -4.96, "bader_charges_e": {"Cu1": 0.12, "O2": -1.32, "C3": 0.55, "C4": -0.03, "C6": -0.0, "O7": -1.3, "C8": 1.66, "F9": -0.64, "F10": -0.69, "F11": -0.62, "C12": 1.72, "F13": -0.63, "F14": -0.64, "F15": -0.62, "O16": -1.33, "C17": 0.56, "C18": -0.03, "C20": -0.09, "O21": -1.41, "C22": 1.7, "F23": -0.67, "F24": -0.62, "F25": -0.63, "C26": 1.72, "F27": -0.64, "F28": -0.62, "F29": -0.63}, "work_function_eV": {"the_layer_alone": 4.75, "with_it": 4.88}, "wavenumbers_cm-1": "25 33 44 49 53 57 62 66 67 72 74 78 90 102 114 124 138 147 161 163 172 191 198 231 235 252 265 289 298 311 325 337 356 364 365 379 445 461 471 477 482 491 503 505 521 545 565 583 593 612 621 657 661 679 683 724 732 761 784 817 835 838 864 918 923 976 983 1008 1017 1051 1064 1096 1098 1105 1109 1129 1135 1177 1179 1253 1264 1312 1318 1646 1653 3098 3100", "to_the_nearest_spectators_Å": ["F28–F(l) 2.77"], "structure_Å": "Cu1 0.00 0.00 0.65; O2 1.55 -1.28 1.24; C3 2.57 -1.02 2.09; C4 3.30 0.11 2.14; H5 4.12 0.14 2.86; C6 3.13 1.32 1.29; O7 1.78 1.55 0.85; C8 3.55 2.51 2.13; F9 4.87 2.48 2.43; F10 3.34 3.73 1.46; F11 2.87 2.65 3.28; C12 2.85 -2.20 2.99; F13 3.90 -2.00 3.82; F14 3.13 -3.32 2.25; F15 1.77 -2.50 3.75; O16 -2.23 0.53 1.18; C17 -3.08 1.07 2.09; C18 -3.45 2.36 2.12; H19 -4.18 2.68 2.86; C20 -2.92 3.45 1.26; O21 -1.70 3.06 0.50; C22 -2.49 4.56 2.21; F23 -1.73 5.52 1.57; F24 -1.70 4.12 3.23; F25 -3.55 5.17 2.76; C26 -3.70 0.05 3.01; F27 -4.50 -0.82 2.30; F28 -2.76 -0.69 3.62; F29 -4.48 0.61 3.95; Cu(s) -0.21 0.22 -1.72; Al(s) -1.99 1.41 -0.42; Al(s) 1.27 2.01 -0.79; Al(s) -1.46 -1.69 -0.69; Al(s) 1.64 -1.53 -0.59; Al(s) 4.28 0.96 -0.43; Al(s) 3.49 4.45 -0.76; Al(s) -4.24 3.78 -0.37; Al(s) -1.11 4.31 -0.76; F(l) -3.32 -3.32 2.96"}}, "notes": ["Where a top lies below the reactants or the products, the barrier is only the rise to the higher of those."], "doubts": ["Some of these results are doubtful; see the notes after them."], "notes_on_the_results": {"doubts": ["In rev-vdW-DF2 1 of 3 starts of Cu(hfac)2* didn't stay as they were. The lowest of those became Cu(hfac)* + hfac*, 0.17 eV below the given state, which may be short-lived.", "On PET-MAD 6 of 56 starts of Cu(hfac)2* broke up, so it may split where it reaches the slab, as most of those starts put it in a ready hole in the layer. Its state is only the lowest that stayed whole.", "On PET-MAD 41 of 112 starts of Cu(hfac)2* on the clean face broke up, so it may split as it lands. Its state is only the lowest that stayed whole.", "The top, with the layer, moves an atom of the slab by about 0.94 Å, so it doesn't simply lie on the face as that was cut.", "Another path has a saddle in rev-vdW-DF2, at +0.32 eV from this top."]}, "run_times": ["a search for a fragment's layers with the learned potential PET-MAD (208 atoms): 3,384 s on 16 vCPUs (AMD EPYC).", "anneals by molecular dynamics, and relaxations with a learned potential, and not DFT (124 atoms): 115 s on one shared H100.", "relaxations with a learned potential, and not DFT (124 atoms): 2 s on one shared H100.", "rev-vdW-DF2 relaxation of a slab in our DFT code, 6 runs (124 atoms): 110 to 253 s each on 16 vCPUs (AMD EPYC).", "rev-vdW-DF2 single point on a slab in our DFT code, with a search for lower electronic states, 3 runs (124 to 153 atoms): 48 to 498 s each on 16 vCPUs (AMD EPYC).", "a search for a fragment's poses with the learned potential PET-MAD (139 atoms): 3,090 s on 16 vCPUs (AMD EPYC).", "a search for a step's saddles with the learned potential PET-MAD, 2 runs (139 to 153 atoms): 2,222 to 2,546 s each on 16 vCPUs (AMD EPYC).", "a search for a fragment's poses among spectators with the learned potential PET-MAD (153 atoms): 1,501 s on 16 vCPUs (AMD EPYC).", "rev-vdW-DF2 search for a saddle and its ends in our DFT code, with the learned potential PET-MAD choosing the steps (153 atoms): 2,931 s on 16 vCPUs (AMD EPYC).", "r²SCAN+rVV10 single point on a slab in our DFT code, with a search for lower electronic states, 2 runs (124 to 153 atoms): 200 to 550 s each on 16 vCPUs (AMD EPYC, Intel Xeon).", "optB88-vdW single point on a slab in our DFT code, with a search for lower electronic states, 2 runs (124 to 153 atoms): 74 to 167 s each on 16 vCPUs (AMD EPYC, Intel Xeon).", "RPBE single point on a slab in our DFT code, with a search for lower electronic states, 2 runs (124 to 153 atoms): 61 to 87 s each on 16 vCPUs (AMD EPYC).", "rev-vdW-DF2 force constants of an adsorbate by finite differences in our DFT code, 5 runs (153 atoms): 811 to 1,636 s each on 16 vCPUs (AMD EPYC, Intel Xeon)."]}